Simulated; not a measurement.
{"formula": "Rb3Ti2Br9", "space_group": "Cmc2_1", "property": "a calculation that gave no result", "of": {"calculation": "the phonons' Boltzmann equation", "settings": {"functional": "r2SCAN+U", "temperature": 300, "grain": 100}}, "method": {"name": "the phonons' Boltzmann equation, for the crystal as relaxed in r²SCAN+U+rVV10 (U = 1.4 eV on Ti)", "program": "dft"}, "notes": ["The remaining notes are on the crystal's structure and ground state.", "In our tests on five chlorides and bromides, the gap in r²SCAN with a U was up to 1.5 eV too narrow.", "r²SCAN+U+rVV10 can choose the wrong magnetic order, or give one to a crystal that really has none.", "A U can give moments to a compound with one d electron that really has none, as it does the metal SrVO₃, and VO₂, whose ions really pair.", "With a U, an order of the d orbitals can distort a crystal far more than it really does."], "caution": "Some of these results are doubtful; see the notes after them.", "structure": {"cell": {"a": 7.363, "b": 12.902, "c": 18.626}, "sites": [["Rb", "4a", 0, 0.0068, 0], ["Rb", "4a", 0, 0.3241, 0.3219], ["Rb", "4a", 0, 0.338, 0.6792], ["Ti", "4a", 0, 0.3366, 0.094], ["Ti", "4a", 0, 0.3431, 0.9086], ["Br", "4a", 0, 0.1679, 0.1633], ["Br", "4a", 0, 0.1779, 0.836], ["Br", "4a", 0, 0.4992, 0.5047], ["Br", "8b", 0.2412, 0.2579, 0.9995], ["Br", "8b", 0.2465, 0.0869, 0.6641], ["Br", "8b", 0.2477, 0.4268, 0.8377]], "relaxed_in": "r²SCAN+U+rVV10 (U = 1.4 eV on Ti)", "starting_structure": "a calculated one from the Materials Cloud three-dimensional crystals database, as copied in the data set Massive Atomic Diversity"}, "ground_state": {"method": "r²SCAN+U+rVV10", "program": "dft", "energy_above_hull_meV_per_atom": 0, "magnetic_order": "ferromagnetic", "kind_of_order_is_decided_in_this_method": false}, "notes_on_the_results": {"notes": ["Those differ slightly, which adds to the error of any difference between the runs, and can by itself fail a check.", "It was stopped before it finished.", "The remaining notes are on the crystal's structure and ground state.", "The crystal's relaxation began in space group P6_3/mmc with 28 atoms in the primitive cell, and didn't keep that symmetry.", "The magnetic order is undecided, since the lowest states are too close to rank with confidence.", "The gap depends on the order: in r²SCAN+U+rVV10 and on the same k-points, another state, with opposed spins and no net moment, has a gap that is 0.07 eV wider."]}, "run_times": {"this_calculation": ["PBEsol+U single point, 2 runs (28 atoms, 12 k-points, spin-polarised): 51 to 76 s each on 4 vCPUs (AMD EPYC).", "Drawing of randomly displaced supercells: 2 s on 4 vCPUs (AMD EPYC).", "PBEsol+U search for the lowest filling of the orbitals (28 atoms, 4 k-points, spin-polarised, light settings): 9.9 min on 4 vCPUs (AMD EPYC).", "r²SCAN+U+rVV10 single point, with its SCF unconverged, 24 runs (spin-polarised): from 21 min (84 atoms, 3 k-points) to 2.6 h (140 atoms, 3 k-points) on 16 vCPUs (AMD EPYC), summing to 27 h.", "r²SCAN+U+rVV10 single point, 48 runs (spin-polarised): from 2.3 min (84 atoms, 3 k-points) to 24 min (84 atoms, 16 k-points) on 16 vCPUs, summing to 7.0 h.", "r²SCAN+U+rVV10 single point, 2 runs (140 atoms, 2×2×2 k-mesh, spin-polarised): 11 to 32 min each on 32 vCPUs.", "PBEsol+U relaxation, 2 runs (28 atoms, spin-polarised): 51 s (12 k-points, 7 steps) and 71 s (50 k-points, 2 steps) on 16 vCPUs (AMD EPYC).", "PBEsol+U single point with band energies, 2 runs (28 atoms, 50 k-points, spin-polarised): 42 s (bands at 4 k-points) and 60 s (bands at 28 k-points) on 16 vCPUs (AMD EPYC).", "PBEsol+U DFPT permittivity and Born charges with their ground state (28 atoms, 24 k-points, 96-point k-mesh for the field's response in a reduced basis, spin-polarised): 12 min on 16 vCPUs (AMD EPYC).", "r²SCAN+U+rVV10 single point, 3 runs (84 atoms, 3 k-points, spin-polarised): 45 to 85 min each on 16 vCPUs (AMD EPYC), summing to 3.2 h.", "r²SCAN+U+rVV10 single point, 8 runs (spin-polarised): from 46 min (140 atoms, 2 k-points) to 2.0 h (112 atoms, 4 k-points) on 32 vCPUs, summing to 11 h.", "Together these used 966 vCPU-hours."]}}